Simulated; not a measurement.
{"formula": "K3Lu(PO4)2", "space_group": "P-3", "property": "vacancy", "of": {"defect": "K vacancy", "site": ["K", "1a", 0, 0, 0], "charge": 0}, "method": {"name": "r²SCAN supercell, relaxed in a fixed cell", "program": "dft", "known_error": "In 25 pure metals the vacancy's energy was 0.3 eV from the measured one on average and up to 1.1 eV off, and five vacancies other than O's in compounds with a gap were 0.2 to 1.1 eV too low; no alloy or metallic compound was checked, and of magnetic compounds only two oxides, whose O vacancies were 0.3 and 0.9 eV too high."}, "notes": ["It is in a supercell of 126 atoms that repeats every 12.3 Å.", "In the compound the chemical potential of K is at most its element's, and wherever it is lower, the vacancy costs less by as much.", "Only the neutral defect was calculated, though in a crystal with a gap a charged one may cost less.", "An element's sites are numbered in the order in which the structure lists them.", "The remaining notes are on the crystal's structure and ground state.", "The gap in r²SCAN is typically 20 to 30% too narrow, by our tests."], "caution": "Some of these results are doubtful; see the notes after them.", "structure": {"cell": {"a": 9.627, "c": 7.666}, "sites": [["K", "1a", 0, 0, 0], ["K", "2d", "1/3", "2/3", 0.0094], ["K", "6g", 0.0016, 0.3345, 0.2516], ["Lu", "1b", 0, 0, 0.5], ["Lu", "2d", "1/3", "2/3", 0.535], ["P", "6g", 0.0128, 0.6723, 0.2662], ["O", "6g", 0.0085, 0.1867, 0.6693], ["O", "6g", 0.0719, 0.7021, 0.0796], ["O", "6g", 0.1396, 0.6624, 0.3835], ["O", "6g", 0.1498, 0.4853, 0.713]], "relaxed_in": "r²SCAN", "starting_structure": "a measured one from the Crystallography Open Database"}, "values": {"formation_energy_with_its_atom_put_in_its_element_eV": 4.92, "the_same_with_no_atom_moved_eV": 5.35, "element_as": "bcc K (space group Im-3m)", "change_of_net_moment_muB": 1.0}, "ground_state": {"method": "r²SCAN", "program": "dft", "energy_above_hull_meV_per_atom": 0, "magnetic_order": "none"}, "notes_on_the_results": {"notes": ["Of the sites that DFT relaxed, the cheapest is K1.", "Relaxing moves the nearest atoms: 12 O by 0.11 Å outwards on average.", "The crystal's gap in r²SCAN is 5.82 eV, and the vacancy leaves 1.0 holes in the valence band or near it.", "Many real oxides, nitrides and halides trap a hole on one or two anions beside a cation's vacancy, and a functional without exact exchange tends to spread it. So such a vacancy's empty levels may lie much deeper in the gap, and nothing here shows that it is a shallow acceptor.", "A learned potential (PET-OMat) gave DFT its first guesses, and found no other low minimum by pushing the atoms around this vacancy. Also relaxed: K2, at the same energy (its largest move is O's 0.75 Å and its shortest new contact is K–O at 2.71 Å); K3, 0.04 eV higher (its largest move is K's 0.83 Å and its shortest new contact is K–O at 2.71 Å)."]}, "run_times": {"this_property": ["The learned potential PET-OMat, relaxations of a supercell with a vacancy (125 atoms, 3 defect positions): 11 min on 16 vCPUs (AMD EPYC).", "r²SCAN relaxation in a fixed cell, 11 runs (4 k-points): from 33 s (125 atoms, 5 steps) to 4.4 min (125 atoms, spin-polarised, 5 steps) on 16 vCPUs (Intel Xeon), summing to 21 min.", "r²SCAN single point, 17 runs: from 24 s (125 atoms, 4 k-points, spin-polarised) to 21 min (125 atoms, 3×3×3 k-mesh, spin-polarised) on 16 vCPUs, summing to 50 min.", "r²SCAN single point (42 atoms, 12 k-points): 25 s on 4 vCPUs (Intel Xeon).", "Together these used 22 vCPU-hours.", "Its runs, timed or not, include those on the perfect crystal, but not any shared ones behind its element's energy."]}}